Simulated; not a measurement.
{"series": "The ions of Zr(SiH3)₄₋ₙ(OMe)ₙ, in the gas", "what_changes": "the number of SiH3 ligands that OMe replaces, n", "about": "These values are gathered from the members' own records, and the series may have further members that aren't given here. A pair of members is compared in the methods that have both. The methods disagree on it if two put it in opposite orders, each by more than any stated margin, and it's otherwise too close to tell if one is within that margin. Signs are counted likewise. A percentage is null where the mean size is within the margin. Agreement between methods doesn't show that they're right.", "quantities": [{"quantity": "the vertical ionisation energy, in eV", "methods_and_checks": ["Single points in PySCF, in a triple-zeta basis with diffuse functions (quadruple zeta for CCSD(T)), on ωB97X-D3(BJ) structures, with a shared spin–orbit shift and, unless the value is vertical, zero-point energy. A member may never have been made. The check that follows covers only the members that are marked as within it. On 24 measured vertical ionisation energies of transition metals' compounds (d⁰ and d¹⁰ halides and oxides, metallocenes and two carbonyls), ωB97M-V is off by a mean of 0.22 eV (2.3%), which passes the limit of 5% that was set beforehand, as do its trends."], "members": [{"member": "Zr(SiH3)4", "ωB97M-V": 8.96, "PBE0-D3(BJ)": 8.65, "r²SCAN-D4": 8.48, "B2GP-PLYP-D3(BJ)": 8.86, "CCSD(T)": 9.03}, {"member": "Zr(SiH3)(OMe)3", "ωB97M-V": 8.5, "PBE0-D3(BJ)": 8.27, "r²SCAN-D4": 8.12, "B2GP-PLYP-D3(BJ)": 8.28}, {"member": "Zr(OMe)4", "ωB97M-V": 9.69, "PBE0-D3(BJ)": 9.07, "r²SCAN-D4": 8.56, "B2GP-PLYP-D3(BJ)": 9.59, "CCSD(T)": 9.77}], "agreement": {"margin": 0.05, "all methods": {"on_each_member's_sign": {"agree": 3, "disagree": 0}, "on_each_pair's_order": {"agree": 3, "disagree": 0}}, "PBE0-D3(BJ) against ωB97M-V": {"on_each_member's_sign": {"agree": 3, "disagree": 0}, "on_each_pair's_order": {"agree": 3, "disagree": 0}, "mean_difference": -0.387, "mean_absolute_difference_as_percent_of_the_mean_size": 4.3, "mean_absolute_difference_in_changes_between_members_as_percent_of_their_mean_size": 32.8}, "r²SCAN-D4 against ωB97M-V": {"on_each_member's_sign": {"agree": 3, "disagree": 0}, "on_each_pair's_order": {"agree": 3, "disagree": 0}, "mean_difference": -0.663, "mean_absolute_difference_as_percent_of_the_mean_size": 7.3, "mean_absolute_difference_in_changes_between_members_as_percent_of_their_mean_size": 63.0}, "B2GP-PLYP-D3(BJ) against ωB97M-V": {"on_each_member's_sign": {"agree": 3, "disagree": 0}, "on_each_pair's_order": {"agree": 3, "disagree": 0}, "mean_difference": -0.14, "mean_absolute_difference_as_percent_of_the_mean_size": 1.5, "mean_absolute_difference_in_changes_between_members_as_percent_of_their_mean_size": 10.1}, "CCSD(T) against ωB97M-V": {"on_each_member's_sign": {"agree": 2, "disagree": 0}, "on_each_pair's_order": {"agree": 1, "disagree": 0}, "mean_difference": 0.075, "mean_absolute_difference_as_percent_of_the_mean_size": 0.8, "mean_absolute_difference_in_changes_between_members_as_percent_of_their_mean_size": 1.4}}}, {"quantity": "the adiabatic ionisation energy, in eV", "methods_and_checks": ["Single points in PySCF, in a triple-zeta basis with diffuse functions (quadruple zeta for CCSD(T)), on ωB97X-D3(BJ) structures, with a shared spin–orbit shift and, unless the value is vertical, zero-point energy. A member may never have been made. Each ion has the lowest form that any start reached. Other isomers weren't searched for, and may lie lower. The check that follows covers only the members that are marked as within it. On 23 measured adiabatic ionisation energies of transition metals' compounds (small oxides, carbonyls, Cp compounds and three monofluorides), ωB97M-V is off by a mean of 0.22 eV (2.9%), which passes the limit of 5% that was set beforehand, as do its trends."], "members": [{"member": "Zr(SiH3)4", "note": "Zr(SiH3)4⁺ has 4 new Zr–H contacts at a bonding distance (1.95, 2.01, 2.12, 2.13 Å) and 1 new Si–Si contact at a bonding distance (2.31 Å). So this value isn't comparable with an intact ion's.", "ωB97M-V": 6.0, "PBE0-D3(BJ)": 5.84, "r²SCAN-D4": 5.99, "B2GP-PLYP-D3(BJ)": 6.02, "CCSD(T)": 6.13}, {"member": "Zr(SiH3)(OMe)3", "ωB97M-V": 7.77, "PBE0-D3(BJ)": 7.58, "r²SCAN-D4": 7.48, "B2GP-PLYP-D3(BJ)": 7.56}, {"member": "Zr(OMe)4", "note": "In r²SCAN-D4 the adiabatic ionisation energy is above the vertical one, by up to 0.13 eV in electronic energy, which a method's own lowest structures and states couldn't give. These are single points on ωB97X-D3(BJ)'s, so at least one of the two values is poor there.", "ωB97M-V": 9.0, "PBE0-D3(BJ)": 8.83, "r²SCAN-D4": 8.66, "B2GP-PLYP-D3(BJ)": 9.04, "CCSD(T)": 9.13}], "agreement": {"margin": 0.05, "all methods": {"on_each_member's_sign": {"agree": 3, "disagree": 0}, "on_each_pair's_order": {"agree": 3, "disagree": 0}}, "PBE0-D3(BJ) against ωB97M-V": {"on_each_member's_sign": {"agree": 3, "disagree": 0}, "on_each_pair's_order": {"agree": 3, "disagree": 0}, "mean_difference": -0.173, "mean_absolute_difference_as_percent_of_the_mean_size": 2.3, "mean_absolute_difference_in_changes_between_members_as_percent_of_their_mean_size": 1.0}, "r²SCAN-D4 against ωB97M-V": {"on_each_member's_sign": {"agree": 3, "disagree": 0}, "on_each_pair's_order": {"agree": 3, "disagree": 0}, "mean_difference": -0.213, "mean_absolute_difference_as_percent_of_the_mean_size": 2.8, "mean_absolute_difference_in_changes_between_members_as_percent_of_their_mean_size": 11.0}, "B2GP-PLYP-D3(BJ) against ωB97M-V": {"on_each_member's_sign": {"agree": 3, "disagree": 0}, "on_each_pair's_order": {"agree": 3, "disagree": 0}, "mean_difference": -0.05, "mean_absolute_difference_as_percent_of_the_mean_size": 1.2, "mean_absolute_difference_in_changes_between_members_as_percent_of_their_mean_size": 8.3}, "CCSD(T) against ωB97M-V": {"on_each_member's_sign": {"agree": 2, "disagree": 0}, "on_each_pair's_order": {"agree": 1, "disagree": 0}, "mean_difference": 0.13, "mean_absolute_difference_as_percent_of_the_mean_size": 1.7, "mean_absolute_difference_in_changes_between_members_as_percent_of_their_mean_size": 0.0}}}, {"quantity": "the adiabatic electron affinity, in eV", "methods_and_checks": ["Single points in PySCF, in a triple-zeta basis with diffuse functions (quadruple zeta for CCSD(T)), on ωB97X-D3(BJ) structures, with a shared spin–orbit shift and, unless the value is vertical, zero-point energy. A member may never have been made. Each ion has the lowest form that any start reached. Other isomers weren't searched for, and may lie lower. The check that follows covers only the members that are marked as within it. On 36 measured adiabatic electron affinities of transition metals' compounds (mostly oxides and carbonyls, with only two halides), ωB97M-V is off by a mean of 0.20 eV (9.8%), which passes the limit of 12% that was set beforehand, as do its trends."], "members": [{"member": "Zr(SiH3)4", "ωB97M-V": 2.63, "PBE0-D3(BJ)": 2.52, "r²SCAN-D4": 2.47, "B2GP-PLYP-D3(BJ)": 2.39, "CCSD(T)": 2.53}, {"member": "Zr(SiH3)(OMe)3", "ωB97M-V": 0.11, "PBE0-D3(BJ)": 0.12, "r²SCAN-D4": 0.19, "B2GP-PLYP-D3(BJ)": -0.05}, {"member": "Zr(OMe)4", "note": "In ωB97M-V the anion lies above the neutral and a free electron, so it's at best metastable.", "ωB97M-V": -0.54, "PBE0-D3(BJ)": -0.5, "r²SCAN-D4": -0.35, "B2GP-PLYP-D3(BJ)": -0.62, "CCSD(T)": -0.55}], "agreement": {"margin": 0.05, "all methods": {"on_each_member's_sign": {"agree": 2, "disagree": 0, "too_close_to_tell": 1}, "on_each_pair's_order": {"agree": 3, "disagree": 0}}, "PBE0-D3(BJ) against ωB97M-V": {"on_each_member's_sign": {"agree": 3, "disagree": 0}, "on_each_pair's_order": {"agree": 3, "disagree": 0}, "mean_difference": -0.02, "mean_absolute_difference_as_percent_of_the_mean_size": 4.9, "mean_absolute_difference_in_changes_between_members_as_percent_of_their_mean_size": 4.7}, "r²SCAN-D4 against ωB97M-V": {"on_each_member's_sign": {"agree": 3, "disagree": 0}, "on_each_pair's_order": {"agree": 3, "disagree": 0}, "mean_difference": 0.0367, "mean_absolute_difference_as_percent_of_the_mean_size": 13.1, "mean_absolute_difference_in_changes_between_members_as_percent_of_their_mean_size": 11.0}, "B2GP-PLYP-D3(BJ) against ωB97M-V": {"on_each_member's_sign": {"agree": 2, "disagree": 0, "too_close_to_tell": 1}, "on_each_pair's_order": {"agree": 3, "disagree": 0}, "mean_difference": -0.16, "mean_absolute_difference_as_percent_of_the_mean_size": 14.6, "mean_absolute_difference_in_changes_between_members_as_percent_of_their_mean_size": 5.0}, "CCSD(T) against ωB97M-V": {"on_each_member's_sign": {"agree": 2, "disagree": 0}, "on_each_pair's_order": {"agree": 1, "disagree": 0}, "mean_difference": -0.055, "mean_absolute_difference_as_percent_of_the_mean_size": 3.5, "mean_absolute_difference_in_changes_between_members_as_percent_of_their_mean_size": 2.8}}}, {"quantity": "the peak of the total cross section for ionisation by electrons, in Å²", "methods_and_checks": ["The binary-encounter-Bethe (BEB) model, on PySCF's Hartree–Fock orbitals with its threshold moved to DFT's ionisation energy, or on G₀W₀'s levels from ωB97X-D3(BJ). Both have core potentials beyond Ne. On 1 measured peak cross section of a transition metal's compound, BEB on Hartree–Fock's levels is off by 0.30 Å² (2.0%), but that is too few to judge."], "members": [{"member": "Zr(SiH3)4", "BEB on Hartree–Fock's levels": 23.6, "BEB on G₀W₀'s levels": 25.3}, {"member": "Zr(SiH3)(OMe)3", "BEB on Hartree–Fock's levels": 21.1, "BEB on G₀W₀'s levels": 24.4}, {"member": "Zr(OMe)4", "BEB on Hartree–Fock's levels": 21.6, "BEB on G₀W₀'s levels": 24.6}], "agreement": {"BEB on G₀W₀'s levels against BEB on Hartree–Fock's levels": {"on_each_member's_sign": {"agree": 3, "disagree": 0}, "on_each_pair's_order": {"agree": 3, "disagree": 0}, "mean_difference": 2.67, "mean_absolute_difference_as_percent_of_the_mean_size": 12.1, "mean_absolute_difference_in_changes_between_members_as_percent_of_their_mean_size": 64.0}}}, {"quantity": "the mean static electronic polarisability, in Å³", "methods_and_checks": ["ωB97M-V without its VV10 term, in PySCF, with all electrons in x2c-TZVPPall and diffuse functions. The polarisability is the electronic part alone, from the dipole in small static fields. The check that follows covers only the members that are marked as within it. On 16 measured polarisabilities (of hydrides, halides, three metallocenes and OsO4), ωB97M-V is off by a mean of 0.31 Å³ (3.6%), which passes the limit of 6% that was set beforehand, as do its trends."], "members": [{"member": "Zr(SiH3)4", "ωB97M-V": 28.3}, {"member": "Zr(SiH3)(OMe)3", "ωB97M-V": 19.9}, {"member": "Zr(OMe)4", "ωB97M-V": 17.0}]}]}